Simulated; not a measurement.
{"formula": "SrLa4Al4TiO15", "space_group": "Cmmm", "property": "orbital make-up of the electronic states", "method": {"name": "r²SCAN, with Löwdin's projections of the states", "program": "our DFT code", "known_error": "In our tests on 61 crystals, our DFT code and VASP agreed within 0.05 eV on a centre and 1 point on a share nine times in ten, but another choice of orbitals often changes a share by 10 to 60% of itself, and typically moves a centre by 0.1 eV, or by 0.3 for an early metal's d and 0.7 for a metal's p."}, "notes": ["Our DFT code projects the states on free atoms' orbitals, made orthogonal by Löwdin's method, and our own script averages over energy, so counts and shares are approximate.", "A shell's centre is the mean energy of the middle 80% of its filled states, over all its element's atoms, and its marks are the means around their 10% and 90% points. Its count includes its share of the bonds, so a formally empty shell has one too.", "What a shell has below the lowest energy that is counted, as in the 2s bands of N, O and F, is left out, so its count can be short.", "Energies are from the valence-band top, and states are counted down to −12 eV. A shell may have gaps between its marks, so its centre is a mean and needn't be a level. Weight in a distant band can pull a mark far out, and the centre too.", "The shares of the highest filled and the lowest empty state are means over any states that are degenerate with them. Those within 0.3 eV can differ, since a flatter band nearby can outweigh that state.", "The rest of the states lies in shells that aren't named, such as most elements' outer s, or in no orbital, as between the atoms. Most metals' empty p shells aren't projected on, so their neighbours' counts and shares take in part of that weight.", "The empty d shell of Sr is projected on for the shares, and not for the counts.", "The d shells of Sr and La are wide enough to take in part of the neighbours' states, so their weight in the filled states can be too high.", "The f shell of La is empty in the free atom, so its count is mixed in from other states, and its weight in the filled states depends much on the projection.", "r²SCAN puts the empty f levels of La too low, so their share of the lowest empty states can be too high.", "The remaining notes are on the crystal's structure and ground state.", "In a wide-gap oxide of Ti, V, Nb, Ta, Mo or W, the gap in r²SCAN is typically 0 to 15% below the measured edge of absorption, by our tests."], "values": {"filled_shells": {"La 5d": {"electrons_per_atom": 1.1, "centre_eV": -2.66, "lower_mark_eV": -4.6, "upper_mark_eV": -1.0}, "La 4f": {"electrons_per_atom": 0.2, "centre_eV": -1.63, "lower_mark_eV": -4.0, "upper_mark_eV": -0.4}, "Al 3p": {"electrons_per_atom": 0.6, "centre_eV": -3.91, "lower_mark_eV": -5.4, "upper_mark_eV": -1.9}, "Ti 3d": {"electrons_per_atom": 2.0, "centre_eV": -3.64, "lower_mark_eV": -4.9, "upper_mark_eV": -1.9}, "O 2p": {"electrons_per_atom": 5.0, "centre_eV": -2.26, "lower_mark_eV": -4.7, "upper_mark_eV": -0.5}}, "shares_within_0.3_eV_of_the_valence_band_top_percent": {"O 2p": 94, "La 5d": 2, "La 4f": 2, "the rest": 1}, "shares_within_0.3_eV_of_the_conduction_band_bottom_percent": {"Ti 3d": 80, "O 2p": 13, "La 4f": 3, "La 5d": 2, "Sr 4d": 1, "the rest": 1}, "shares_of_the_highest_filled_state_percent": {"O 2p": 95, "La 4f": 4, "the rest": 1}, "shares_of_the_lowest_empty_state_percent": {"Ti 3d": 81, "O 2p": 11, "La 5d": 4, "La 4f": 2, "Sr 4d": 1, "the rest": 1}}, "structure": {"cell": {"a": 5.378, "b": 26.954, "c": 3.822}, "sites": [["Sr", "2a", 0, 0, 0], ["La", "4i", 0, 0.2, 0], ["La", "4i", 0, 0.3973, 0], ["Al", "4j", 0, 0.1013, 0.5], ["Al", "4j", 0, 0.2992, 0.5], ["Ti", "2c", 0.5, 0, 0.5], ["O", "2b", 0.5, 0, 0], ["O", "4f", 0.25, 0.25, 0.5], ["O", "4i", 0, 0.1031, 0], ["O", "4i", 0, 0.2998, 0], ["O", "8q", 0.2485, 0.4478, 0.5], ["O", "8q", 0.2487, 0.3491, 0.5]], "relaxed_in": "r²SCAN", "starting_structure": "a calculated one from the Alexandria database"}, "ground_state": {"method": "r²SCAN", "program": "our DFT code", "energy_above_hull_meV_per_atom": 9, "magnetic_order": "none"}, "run_times": {"this_property": ["Our DFT code, r²SCAN single point with density of states, 2 runs (25 atoms, 175 k-points, 1,815-point k-mesh for the density of states): 63 to 71 s each on 16 vCPUs (AMD EPYC).", "Of these, the runs added for the analysis of the shells (methods run: r²SCAN) used 17 vCPU-minutes.", "Of these, the runs added for the analysis of the band edges (methods run: r²SCAN) used 19 vCPU-minutes.", "A calculation may also rest on runs that weren't added for it."]}}